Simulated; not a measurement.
{"formula": "CdSnF6", "space_group": "R-3", "property": "point defect", "of": {"defect": "Cd on Sn's site"}, "method": {"name": "r²SCAN supercell at one k-point, searched from several starting structures in PBEsol, corrected for its size, and set against HSE06's band edges", "program": "VASP 6.6.1, with our DFT code for the band edges and the permittivity, and pydefect 0.10.1 for the correction", "known_error": "This sort of defect wasn't checked systematically, but donors' levels deeper than 0.1 eV were 0.4 eV from measured ones on average, and anion vacancies' 0.6 eV, and localised holes were up to 0.8 eV too deep; formation energies were 0.5 eV off for Schottky and Frenkel pairs, nearly all in halides, and a like calculation of neutral oxygen vacancies was 0.8 eV off."}, "notes": ["Charges from +2 to −2 were calculated, in a supercell of 48 atoms whose images lie 9.5 Å apart. There, at one mean-value k-point, away from Γ, VASP relaxed 17 defect structures with PBEsol, and then, with r²SCAN, the best at each charge that the defect held. A relaxation stops, often at its first step in the second functional, once it is predicted to gain under 4 meV more in the first or 8 meV in the second, and that gain is counted. One that runs out of steps may have up to 50 meV left. The size correction (after Kumagai and Oba) uses a static permittivity of 5.4 to 6.0 by axis.", "The remaining notes are on the crystal's structure and ground state.", "The gap of a halide in r²SCAN is typically 25 to 35% too narrow, by our tests."], "caution": "Some of these results are doubtful; see the notes after them.", "values": {"host_band_gap_eV": 6.25, "stable_charges": [0, -1, -2], "further_charges_may_be_stable": true, "transition_levels": [{"charges": "0/-1", "above_valence_band_eV": null, "below_conduction_band_eV": null}, {"charges": "-1/-2", "above_valence_band_eV": 4.21, "below_conduction_band_eV": 2.04, "kind": "hole localised at the defect"}], "formation_energy_with_fermi_level_at_valence_band_top_eV": {"0": null, "-1": 5.46, "-2": 9.68}, "formation_energy_with_fermi_level_in_mid_gap_eV": 2.34, "growth_for_these_energies": {"favours_the_defect": "most", "chemical_potentials_from_elements_at_0_K_eV": {"Cd": -5.31, "Sn": -9.33}, "in_equilibrium_with": ["F₂ gas at 1000 K and 1 bar", "solid CdF₂ from the Materials Project"]}, "opposite_growth": {"chemical_potentials_from_elements_at_0_K_eV": {"Cd": -1.92, "Sn": -1.58}, "in_equilibrium_with": ["solid SnF₃ (structure by analogy)"], "adds_to_formation_energy_eV": 4.37}, "unpaired_electrons": {"0": 2, "-1": 1, "-2": 0}}, "structure": {"cell": {"a": 5.287, "c": 14.849}, "sites": [["Cd", "3a", 0, 0, 0], ["Sn", "3b", 0, 0, 0.5], ["F", "18f", 0.0158, 0.3109, 0.5775]], "relaxed_in": "r²SCAN", "starting_structure": "a calculated one from the Materials Project"}, "ground_state": {"method": "r²SCAN", "program": "our DFT code", "energy_above_hull_meV_per_atom": 0, "magnetic_order": "none"}, "notes_on_the_results": {"notes": ["Aligned by the mean electrostatic potential, HSE06's valence-band top lies 1.00 eV below r²SCAN's, and its conduction-band bottom 0.38 eV above r²SCAN's, whose gap is 4.87 eV with the supercell's settings. These values leave out spin–orbit coupling, which hardly changes the ground state's gap. Unless it is said below, a deep level stays put while those edges move, so its depth changes by that edge's shift.", "At the level (−1/−2) the hole is localised on and around one Cd (one with 6 F neighbours). Its energy is taken from the orbital that it empties, in the distorted cell with that orbital filled, since r²SCAN would spread it out, and moves with the valence-band top from r²SCAN to HSE06. In our tests holes that spread this far over their neighbours came out 0.2 to 0.3 eV too deep in a cell of the usual size.", "At a charge of −2, it has 6 F at 2.21 Å, where Sn had 6 F at 1.97 Å. At a charge of 0, with two unpaired electrons and 88% of the atoms' spin on one Cd and six F, it has 6 F at 2.08 Å, where Sn had 6 F at 1.97 Å. At a charge of +1, with one unpaired electron and 87% of the atoms' spin on four F and one Cd, it has 4 F at 2.02 to 2.13 Å, where Sn had 6 F at 1.97 Å (of which 2 F are now 2.54 to 3.48 Å away), and lies 1.2 Å off the site, and one F atom has moved 2.2 Å off its site, and two F have formed a bond of 1.49 Å. At a charge of −1 the defect has the localised hole. 38% of its orbital is on one Cd, with 57% in all on four F nearby. The Cd's 6 bonds to F, of 2.21 Å, shorten by between 0.02 and 0.15 Å.", "The following capture's numbers are only for information, and aren't settled, since the carrier is loosely trapped, and in GaN such a one's emission came out 0.8 eV too low. At a charge of −1 the defect can capture an electron from the conduction-band bottom, which frees 2.04 eV. The atoms then move, by 2.2 amu^½ Å in mass-weighted distance, and give 1.25 eV to phonons, so the emission peaks at 0.79 eV. Of that relaxation, 0.56 eV is the correction for the cell's size, mostly for the ions' polarisation beyond it. The motion and its forces are only those within the cell. By the forces that set off that motion, the phonons' mean energy is 59 meV, and so the Huang–Rhys factor is 21. That makes the band 0.64 eV wide at half its height in the cold, and 0.71 eV at 300 K. The two states' parabolas cross 0.12 eV up, which is the classical barrier to capture without light. Any error in HSE06's gap passes into these energies.", "These further numbers aren't settled. A state at a charge of +2 isn't counted, since this method can't put a further, loosely held hole on the same footing as the trapped first one. If it is counted, then by r²SCAN's own states, at +2, +1, 0, −1 and −2, without the trapped one, (+2/+1) lies 0.29 eV above the valence-band top.", "At a charge of 0 the second hole comes out 2.46 eV less deep than the first, but from plain r²SCAN, which tends to spread such carriers. So that charge may well lie lower, and its energy and levels aren't settled. By this method a hole also traps itself in the perfect crystal, by 1.47 eV, so no more than the rest of its depth binds it to the defect. Whether a charge more positive than 0 is stable isn't known, since that turns on an energy that this method can't give.", "These numbers aren't settled, and are only for information. With the Fermi level at the valence-band top, the formation energy came out at 3.07 eV at a charge of +1 and 3.71 eV at 0. Counted from the valence-band top, the runs put the level (+1/0) at 0.64 eV and the level (0/−1) at 1.75 eV.", "F₂ is taken as no richer than at 1000 K and 1 bar, and all else is at 0 K. With the Fermi level less than 1.41 eV below the conduction-band bottom its energy is below zero, so it would form until it had pushed the Fermi level back.", "The size correction reaches 1.9 eV, so the energy at a charge of −2 is less sure. No charge more negative than −2 was calculated, so any level at which this Cd takes electrons into its own s shell is missing. Each charge's spin was chosen at a k-point that splits degenerate levels, and in PBEsol unless another came close there, so a higher one may be the true one. Only the nearest neighbours are listed, so longer bonds may be left out. HSE06 often makes so wide a gap too narrow, by a few tenths of an eV or, in the widest, by over 2 eV, so levels may lie further from one edge or both than is given, and one just inside the true gap may be missed. The edges' error also passes into the formation energies of charged states, and of those with a shallow or localised carrier."]}, "run_times": {"this_property": ["Our DFT code, r²SCAN single point (8 atoms, 98 k-points): 4 s on 4 vCPUs (AMD EPYC 9R45).", "Our DFT code, HSE06 single point with band energies (8 atoms, 50 k-points, bands at 1 k-point): 19 s on 16 vCPUs (AMD EPYC).", "Our DFT code, r²SCAN single point with band energies (8 atoms, 196 k-points, bands at 4 k-points): 7 s on 4 vCPUs (Intel Xeon).", "Our DFT code, r²SCAN DFPT Γ-point phonons, permittivity and Born charges with their ground state (8 atoms, 98 k-points, further k-points of its own for the field's response): 18 s on 16 vCPUs (AMD EPYC).", "pydefect, finite-size charge corrections, 25 runs: 2 to 4 s each on 4 vCPUs (AMD EPYC), summing to 67 s.", "Its runs, timed or not, include those on the perfect crystal, and any on an element, but not those behind its hull of competing phases."]}}